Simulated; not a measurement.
{"material": "WRh₃ on AlN(0001)", "family": "contacts to nitride semiconductors", "design": {"semiconductor": "AlN", "face": "(0001)", "contact": "WRh3"}, "name": "WRh₃ on AlN(0001)", "semiconductor": "AlN", "semiconductor_face": "(0001)", "contact": "WRh3", "contact_structure": "relaxed from COD 1523678", "contact_space_group": "P6_3/mmc", "spin": "none, so any magnetic order is left out", "terminating_element": null, "segregated_element": null, "method": "Periodic cells of alternating semiconductor and contact, each with two interfaces and its own orientation of the contact, which takes the strain. The learned potential PET-MAD chose each cell's endings and arrangement. Our DFT code then relaxed all but the semiconductor's middle in r²SCAN (PAW, 480 eV). A barrier joins r²SCAN's Fermi level to the bulk's HSE06 band edges through the electrostatic potential in that middle, with spin–orbit coupling in the valence edge. It is the named face's, and the interface energy is the mean of that face's and the opposite one's. The interface energy is against the bulk semiconductor and the strained contact, whose strain energy is the learned potential's, at the chemical potentials given, which are in the middle of any range that is left free, and against the pure element for any added atoms. That with no reservoir has each cell at the potentials that favour it least, of those that the two crystals allow. A relaxation has settled once its forces are under 0.12 eV/Å and the next step promises under 0.03 eV, or once they are under 0.35 eV/Å and two steps have gained under 0.03 eV.", "check_against_measurements": {"summary": "This method failed its comparison with measurements on such contacts. Against published electron barriers of 13 contacts on GaN and AlN, it was 1.16 eV off (root mean square), though studies of n-type and p-type layers differ by more than that among themselves. Within one study, the difference between two contacts was 1.00 eV off, which is worse than the 0.42 eV of predicting none. AlGaN₂, BN, most compounds and interface energies are unchecked. That comparison came before the search was made to favour stoichiometric faces, and a rerun of most of its cases was still worse than predicting none. The calculated gaps of GaN and AlN are 3.15 and 5.61 eV, against a measured 3.43 (Liu et al., MRS Proceedings) and 6.02 (Physical Review B 82, 075208, 2010). So these values are this method's, and aren't known to be a real contact's.", "properties": {}}, "notes": ["with one cell, the barrier is that of the arrangement found, and another search could give a different one", "on this polar face the barrier is rough, as the potential's slope in the semiconductor's middle is followed in a straight line to the face", "every interface is clean and at 0 K; the search lets the outer 3 to 4 Å of each crystal mix, which for a reactive metal can take up most or all of the contact, as that may be only 11 Å thick", "the search is short and can miss the lowest arrangement, and the barriers have no image lowering or band bending", "the k-mesh is shifted to leave out the zone's centre, so states at a band's very edge aren't sampled; a negative barrier means that the Fermi level lies in the band, and its size is rough", "VASP supplied the band edges' small steps from the k-mesh to the true extrema, and the spin–orbit shift", "in choosing the cells, any more or less N than a stoichiometric face has was priced at whichever end of the semiconductor's range of chemical potentials favours it least", "the search could add or remove outer atoms, so the element that meets the contact needn't be the one that usually ends this face"], "electron_barrier_eV": 3.34, "hole_barrier_eV": 2.27, "hse06_band_gap_eV": 5.61, "interface_energy_J_per_m2": 2.48, "interface_energy_with_no_reservoir_J_per_m2": 2.72, "values_are": "means over the cells", "cells_without_a_result": 0, "barrier_standard_error_eV": 0.27, "barrier_standard_error_is": "from the 0.27 eV by which such a contact's cells usually scatter", "chemical_potentials_against_the_elements_eV": {"Al": -1.63, "N": -1.63, "W": -0.56, "Rh": -0.19}, "cells": [{"contact_face": "(0001)", "contact_strains_percent": [-1.6, -1.6], "area_angstrom2": 25.1, "formula": "Al27N27Rh19W5", "electron_barrier_eV": 3.34, "hole_barrier_eV": 2.27, "interface_energy_J_per_m2": 2.48, "rough_electron_barrier_at_the_opposite_face_eV": 2.51, "k_mesh": [6, 6, 1], "largest_force_eV_per_angstrom": 0.113, "relaxation_settled": true, "thickest_mixed_layer_angstrom": 0.0, "contact_atoms": 24, "contact_atoms_over_3.6_angstrom_from_the_semiconductors": 16, "structure_from_the_learned_potential": {"lattice_angstrom": [[0.0, 5.38, 0.0], [-4.659, -2.69, 0.0], [-1.591, -2.71, 35.881]], "species": ["W", "Rh", "Rh", "Rh", "Rh", "Rh", "Rh", "W", "N", "N", "N", "Al", "Al", "Al", "N", "N", "N", "Al", "Al", "Al", "N", "N", "N", "Al", "Al", "Al", "N", "N", "N", "Al", "Al", "Al", "N", "N", "N", "Al", "Al", "Al", "N", "N", "N", "Al", "Al", "Al", "N", "N", "N", "Al", "Al", "Al", "N", "N", "N", "Al", "Al", "Al", "N", "N", "N", "Al", "Al", "Al", "Rh", "Rh", "Rh", "Rh", "Rh", "Rh", "Rh", "W", "Rh", "Rh", "Rh", "W", "Rh", "Rh", "Rh", "W"], "cartesian_positions_angstrom": [[-4.656, 0.894, -14.454], [-2.374, 2.222, -14.418], [-4.642, -1.747, -14.416], [-2.287, -0.489, -14.416], [-3.11, 0.81, -12.306], [-0.843, 2.287, -12.303], [-0.697, 4.965, -12.302], [-3.101, -1.789, -11.892], [-1.625, 2.732, -10.257], [-4.582, 2.726, -10.255], [-3.109, -0.088, -10.254], [-0.059, 1.823, -9.663], [-3.106, 1.722, -9.663], [-1.494, 4.514, -9.662], [-3.105, 1.778, -7.786], [-0.013, 1.799, -7.786], [-1.541, -0.89, -7.786], [-4.654, -2.688, -7.164], [-3.107, -0.008, -7.164], [-1.559, 2.692, -7.164], [-3.106, -0.004, -5.283], [0.002, 0.0, -5.283], [-1.555, 2.69, -5.283], [-0.001, 1.793, -4.67], [-1.552, 4.482, -4.67], [-3.106, 1.791, -4.67], [0.0, 1.793, -2.781], [-1.553, 4.483, -2.781], [-3.106, 1.793, -2.781], [-3.106, 0.0, -2.193], [0.0, 0.0, -2.193], [-1.553, 2.69, -2.193], [-3.106, 0.0, -0.294], [0.0, 0.0, -0.294], [-1.553, 2.69, -0.294], [0.0, 1.793, 0.294], [-1.553, 4.483, 0.294], [-3.106, 1.793, 0.294], [0.0, 1.793, 2.193], [-1.553, 4.483, 2.193], [-3.106, 1.793, 2.193], [-3.106, 0.0, 2.781], [0.0, 0.0, 2.781], [-1.553, 2.69, 2.781], [-3.106, 0.001, 4.683], [-0.001, -0.0, 4.683], [-1.553, 2.689, 4.683], [0.001, 1.793, 5.269], [-1.555, 4.482, 5.269], [-3.107, 1.795, 5.269], [-3.107, 1.798, 7.176], [-1.557, 4.481, 7.177], [-4.655, -0.898, 7.176], [-1.547, 2.686, 7.754], [-0.007, 5.378, 7.753], [-3.105, 0.008, 7.754], [-0.032, -0.012, 9.671], [-1.529, 2.668, 9.673], [-3.101, 0.032, 9.674], [-1.593, 4.452, 10.29], [-4.614, -0.916, 10.294], [-3.115, 1.843, 10.294], [-3.134, 3.558, 12.447], [-3.163, 0.84, 12.704], [-0.815, 2.247, 12.708], [-0.768, 4.892, 12.712], [-2.331, -0.484, 14.875], [-2.385, 2.191, 14.876], [-0.04, 0.899, 14.877], [-0.03, 3.552, 14.878], [-3.9, -0.48, 17.053], [-3.918, 2.227, 17.052], [-1.595, 3.549, 17.053], [-1.585, 0.871, 17.045], [-2.373, -0.475, 19.258], [-0.028, 0.858, 19.257], [-2.355, 2.224, 19.258], [-0.032, 3.559, 19.266]]}, "structure_relaxed_in_r2scan": {"lattice_angstrom": [[0.0, 5.38, 0.0], [-4.659, -2.69, 0.0], [-1.575, -2.72, 35.829]], "species": ["W", "Rh", "Rh", "Rh", "Rh", "Rh", "Rh", "W", "N", "N", "N", "Al", "Al", "Al", "N", "N", "N", "Al", "Al", "Al", "N", "N", "N", "Al", "Al", "Al", "N", "N", "N", "Al", "Al", "Al", "N", "N", "N", "Al", "Al", "Al", "N", "N", "N", "Al", "Al", "Al", "N", "N", "N", "Al", "Al", "Al", "N", "N", "N", "Al", "Al", "Al", "N", "N", "N", "Al", "Al", "Al", "Rh", "Rh", "Rh", "Rh", "Rh", "Rh", "Rh", "W", "Rh", "Rh", "Rh", "W", "Rh", "Rh", "Rh", "W"], "cartesian_positions_angstrom": [[-4.662, 0.897, -14.379], [-2.376, 2.24, -14.355], [-4.647, -1.749, -14.353], [-2.305, -0.473, -14.355], [-3.11, 0.819, -12.263], [-0.844, 2.285, -12.258], [-0.706, 4.966, -12.263], [-3.11, -1.785, -12.096], [-1.59, 2.717, -10.224], [-4.617, 2.709, -10.225], [-3.11, -0.046, -10.225], [-0.035, 1.812, -9.664], [-3.105, 1.754, -9.665], [-1.519, 4.504, -9.664], [-3.104, 1.784, -7.764], [-0.009, 1.796, -7.764], [-1.546, -0.891, -7.764], [-4.653, -2.688, -7.17], [-3.107, -0.006, -7.17], [-1.558, 2.693, -7.17], [-3.105, -0.001, -5.273], [0.0, 0.002, -5.273], [-1.555, 2.689, -5.273], [-0.0, 1.794, -4.678], [-1.552, 4.482, -4.678], [-3.107, 1.792, -4.678], [0.0, 1.793, -2.781], [-1.553, 4.483, -2.781], [-3.106, 1.793, -2.781], [-3.106, 0.0, -2.193], [0.0, 0.0, -2.193], [-1.553, 2.69, -2.193], [-3.106, 0.0, -0.294], [0.0, 0.0, -0.294], [-1.553, 2.69, -0.294], [0.0, 1.793, 0.294], [-1.553, 4.483, 0.294], [-3.106, 1.793, 0.294], [0.0, 1.793, 2.193], [-1.553, 4.483, 2.193], [-3.106, 1.793, 2.193], [-3.106, 0.0, 2.781], [0.0, 0.0, 2.781], [-1.553, 2.69, 2.781], [-3.105, 0.001, 4.678], [-0.002, -0.0, 4.678], [-1.552, 2.688, 4.678], [0.002, 1.793, 5.271], [-1.554, 4.481, 5.272], [-3.107, 1.795, 5.272], [-3.106, 1.793, 7.169], [-1.554, 4.481, 7.17], [-4.658, -0.897, 7.169], [-1.549, 2.685, 7.763], [-0.005, 5.378, 7.762], [-3.105, 0.005, 7.763], [-0.03, -0.008, 9.661], [-1.531, 2.667, 9.665], [-3.099, 0.029, 9.664], [-1.591, 4.447, 10.295], [-4.608, -0.914, 10.303], [-3.118, 1.846, 10.299], [-3.12, 3.575, 12.474], [-3.141, 0.851, 12.699], [-0.821, 2.253, 12.7], [-0.761, 4.928, 12.703], [-2.336, -0.472, 14.902], [-2.372, 2.197, 14.913], [-0.036, 0.892, 14.912], [-0.03, 3.561, 14.794], [-3.909, -0.474, 17.067], [-3.912, 2.221, 17.065], [-1.587, 3.558, 17.066], [-1.579, 0.874, 17.045], [-2.363, -0.465, 19.253], [-0.025, 0.864, 19.255], [-2.35, 2.222, 19.258], [-0.027, 3.564, 19.26]]}}], "notes_on_the_results": {"notes": ["the search could add or remove atoms at the chemical potentials given, as if from a reservoir, and the interface energy includes what that gained; had the two crystals been their only source, with pure elements left over, the same cells would give 2.72 J/m², or less if those elements reacted in turn"]}, "run_times": ["structure search with the learned potential PET-MAD (78 atoms): 390 s on 16 vCPUs (AMD EPYC).", "r²SCAN relaxation in our DFT code (78 atoms): 186 s on 16 vCPUs (AMD EPYC).", "r²SCAN single point in our DFT code (78 atoms): 232 s on 16 vCPUs (AMD EPYC)."]}